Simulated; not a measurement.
{"formula": "Na2OsO5", "space_group": "Cc", "property": "band gap", "method": {"name": "HSE06, without phonons or spin–orbit coupling, but for the values that name the coupling", "program": "dft", "known_error": "In our tests on 13 compounds of Ru, Rh or Os without moments, to which it gave under 2.3 eV, HSE06's gap was always wider than the measured one, by 0.35 eV on average."}, "notes": ["HSE06's band edges were sought on its k-mesh, at points where the ground state's bands lie at or near their edges, and where its own levels pointed to a narrower gap. So a place that symmetry doesn't fix is usually taken from those bands, and is only rough.", "The change that spin–orbit coupling makes to the gap is from HSE06 made self-consistent with it.", "Coordinates of k are in the reciprocal axes of the conventional cell."], "structure": {"cell": {"a": 11.593, "b": 5.406, "c": 7.939, "beta": 116.08}, "sites": [["Na", "4a", 0, 0.0062, 0], ["Na", "4a", 0.2219, 0.4691, 0.4804], ["Os", "4a", 0.3652, 0.0361, 0.2038], ["O", "4a", 0.0199, 0.3833, 0.8845], ["O", "4a", 0.2103, 0.1055, 0.6186], ["O", "4a", 0.3012, 0.289, 0.2839], ["O", "4a", 0.3644, 0.1723, 0.0036], ["O", "4a", 0.4293, 0.2663, 0.7031]], "relaxed_in": "r²SCAN", "starting_structure": "a calculated one from the Alexandria database"}, "values": {"band_gap_eV": 2.88, "gap_type": "indirect", "valence_top_at": "near k = (0, 0.56, 0)", "conduction_bottom_at": "Γ", "least_direct_gap_eV": 2.95, "least_direct_gap_at": "near k = (0, 0.58, 0)", "band_gap_with_spin_orbit_eV": 2.83, "gap_type_with_spin_orbit": "indirect, but nearly direct", "least_direct_gap_with_spin_orbit_eV": 2.84}, "ground_state": {"method": "r²SCAN", "program": "dft", "energy_above_hull_meV_per_atom": 0, "band_gap_eV": 1.84, "band_gap_with_spin_orbit_eV": 1.79, "magnetic_order": "none"}, "run_times": {"this_property": ["HSE06 single point with band energies, 2 runs (16 atoms): 26 s (18 k-points, bands at 2 k-points) and 29 s (45 k-points, bands at 8 k-points) on 16 vCPUs.", "HSE06+SOC single point with band energies (16 atoms, 18 k-points, bands at 2 k-points): 4.3 min on 16 vCPUs (Intel Xeon).", "Together these used 84 vCPU-minutes."]}}